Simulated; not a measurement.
{"formula": "BaPtSn", "space_group": "P2_13", "property": "electron–phonon coupling and superconductivity", "method": {"name": "Harmonic phonons and their coupling to the electrons by linear response in PBEsol, with spin–orbit coupling, and then the isotropic Eliashberg equations, with an assumed μ* of 0.13, the conventional value (arXiv:cond-mat/9604124), which we take at the phonons' root mean square energy", "program": "dft", "known_error": "In our tests on 11 heavy superconductors it gave 0.4 to 3.4 times the measured transition temperatures, and typically 0.8 times."}, "notes": ["The mesh of phonons stands for a supercell 12 Å wide. The electrons' smearing of 0.4 eV, with which the phonons were calculated, can hide a weak charge-density wave. For the sums over the Fermi surface, the phonons and their coupling were interpolated onto a much denser mesh.", "With an eighth of the points on the mesh for the Fermi surface, λ comes out within 1%. The full mesh's density of states is within 3% of the converged one. The phonons' own mesh wasn't refined. At q = (0.5, 0, 0) and q = (0.5, 0.5, 0.5) in the reciprocal axes of the cell that is given, where a distortion would double the primitive cell, the phonons are merely interpolated, so an instability there could be missed.", "A transition temperature of zero means that none was found down to 0.1 K.", "It's in PBEsol since we don't run r²SCAN's linear response with spin–orbit coupling."], "caution": "Some of these results are doubtful; see the notes after them.", "values": {"electron_phonon_coupling_lambda": 0.19, "lambda_by_the_element_that_moves": {"Ba": 0.07, "Pt": 0.06, "Sn": 0.05}, "three_lowest_branches_share_of_lambda_percent": 17, "most_strongly_coupled_share_of_the_zone_that_gives_half_of_lambda_percent": 40, "superconducting_temperature_K": 0.0, "superconducting_temperature_at_other_mu_star_K": {"0.10": 0, "0.16": 0}, "superconducting_temperature_anisotropic_K": 0.0, "sommerfeld_coefficient_with_phonon_enhancement_mJ_per_K2_per_mol_of_formula_units": 1.8, "states_of_both_spins_at_fermi_level_per_eV_per_atom": 0.21, "plasma_energy_eV": 2.1, "root_mean_square_fermi_speed_1e6_m_per_s": 0.48, "coupling_weighted_logarithmic_mean_phonon_energy_meV": 7.7, "coupling_weighted_root_mean_square_phonon_energy_meV": 10, "lambda_times_mean_square_phonon_energy_meV2": 19, "phonon_energy_below_which_half_of_lambda_lies_meV": 8.1, "highest_phonon_energy_meV": 25}, "structure": {"cell": {"a": 7.15}, "sites": [["Ba", "4a", 0.3458, 0.3458, 0.3458], ["Pt", "4a", 0.081, 0.081, 0.081], ["Sn", "4a", 0.6606, 0.6606, 0.6606]], "relaxed_in": "r²SCAN", "starting_structure": "a calculated one, made by putting other elements into a structure from the Materials Project or the Crystallography Open Database and relaxing it with the learned potential PET-OMat"}, "ground_state": {"method": "r²SCAN", "program": "dft", "energy_above_hull_meV_per_atom": 0, "magnetic_order": "none"}, "notes_on_the_results": {"notes": ["The values aren't for the structure given, but for the one to which it relaxes again in PBEsol without spin–orbit coupling, where its volume is 2.8% smaller."]}, "run_times": {"this_property": ["PBEsol single point, 2 runs (12 atoms): 10 s (32 k-points) and 30 s (250 k-points) on 4 vCPUs (Intel Xeon).", "PBEsol relaxation (12 atoms, 108 k-points, 5 steps): 29 s on 4 vCPUs (Intel Xeon).", "PBEsol+SOC DFPT electron–phonon coupling with its ground state, Boltzmann resistivity and Eliashberg equations (12 atoms, 108 k-points, 4-point q-mesh, 2,048-point fine k- and q-mesh): 1.8 h on 60 vCPUs (Intel Xeon).", "Together these used 105 vCPU-hours."]}}